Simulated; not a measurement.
{"formula": "Zr5Al2Sn", "space_group": "I4/mcm", "property": "magnetic moments under pressure", "method": {"name": "r²SCAN, from cells of slightly less and more volume with the shape and atoms relaxed, at 0 K", "program": "dft", "known_error": "In our tests of r²SCAN on three strongly magnetic metals, the net moment's fall with pressure was within 12% of the measured one in two of them, but three times too small in YFe₂, and in 29 crystals whose d ln m/d ln V was 1 or more, another meta-GGA found no magnetic order in half, and typically differed by a factor of two in the rest."}, "notes": ["The values leave out spin–orbit coupling.", "The remaining notes are on the crystal's structure and ground state.", "r²SCAN can give a metal moments that are too large, or that the real one lacks, and can choose the wrong order."], "caution": "The crystal's structure or ground state is in some doubt; see the notes after the results.", "structure": {"cell": {"a": 7.416, "c": 12.484}, "sites": [["Zr", "4c", 0, 0, 0], ["Zr", "16l", 0.1606, 0.6606, 0.1512], ["Al", "8h", 0.3678, 0.8678, 0], ["Sn", "4a", 0, 0, 0.25]], "relaxed_in": "r²SCAN", "starting_structure": "a calculated one from the Alexandria database"}, "values": {"log_moment_slope_with_log_volume": 5.97, "hydrostatic_bulk_modulus_GPa": 103}, "ground_state": {"method": "r²SCAN", "program": "dft", "energy_above_hull_meV_per_atom": 50, "magnetic_order": "ferromagnetic", "kind_of_order_is_decided_in_this_method": false}, "notes_on_the_results": {"notes": ["With 2% less and more volume (steps of 0.02 in ln V), and the shape and atoms relaxed, in the same magnetic order, the pressure changes by +2.15 and −1.98 GPa, which is a bulk modulus of 103 GPa. Each 1% of volume changes a by 0.27% and c by 0.45%.", "The integral of the spin density's size, which is 0.24 μB per atom, changes by −12.77% when squeezed and by +11.10% when stretched, so d ln m/d ln V is 5.97. The net moment changes by +0.160 and −0.112 μB per formula unit.", "The remaining notes are on the crystal's structure and ground state.", "The magnetic order is undecided, since the lowest states are too close to rank with confidence.", "In its magnetic order, a distortion strains the crystal by up to 0.3% and shifts atoms by up to 0.09 Å, which is averaged out in the structure that is given."]}, "run_times": {"this_property": ["r²SCAN relaxation in a fixed cell, 7 runs (16 atoms, 245 k-points, spin-polarised): from 1.7 min (5 steps) to 4.7 min (4 steps) on 16 vCPUs, summing to 19 min."]}}